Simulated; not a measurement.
{"formula": "Co5Al3", "space_group": "Cmmm", "property": "surface energy and work function", "of": {"face": "(1 1 0)", "termination": "half a plane of CoAl, with CoAl at 1.17 Å and 2 Co at 2.31 Å beneath it as cut"}, "method": {"name": "r²SCAN on a slab", "program": "dft", "known_error": "In our r²SCAN tests on four faces of Fe and Ni, work functions were 0.25 to 1.0 eV too low, and Fe's mean surface energy matched measurement; other magnets' are untested."}, "notes": ["The slab was started in the crystal's magnetic order, and no other was tried at the face.", "The surface stress is rough: in our test on one face of a metal, it went from 0.8 to 1.9 N/m with the mesh and the thickness.", "The moments are sizes, for each element's outermost atoms, however deep those lie. Each is within a sphere whose radius is about 0.4 of its atom's shortest bond, so a change in that bond at the face changes the value by that alone.", "The cut leaves half of one plane on each side, and a face that ends in a whole plane can have very different values.", "The slab is bare and stoichiometric. A learned potential (PET-OMat) chose its cut and starting positions, from which r²SCAN relaxed it. A reconstruction may have been missed, and no other thickness was tried.", "The remaining notes are on the crystal's structure and ground state.", "r²SCAN puts the magnetic metals Cr, Fe and Co too low in energy beside many of their compounds, so one that has been made can seem unstable, most of all where that element is among its competing phases.", "r²SCAN can give a metal moments that are too large, or that the real one lacks, and can choose the wrong order."], "values": {"surface_energy_J_per_m2": 2.55, "work_function_eV": 4.51, "tensile_surface_stress_averaged_over_directions_N_per_m": 2.1, "outer_atoms_move_out_from_slab_middle_A": {"Al": -0.07, "Co": -0.2}, "moment_within_spheres_of_topmost_atoms_μB": {"Co": 1.61}, "their_moment_within_spheres_in_the_crystal_μB": {"Co": 1.1}}, "structure": {"cell": {"a": 5.672, "b": 8.022, "c": 4.015}, "sites": [["Co", "2a", 0, 0, 0], ["Co", "4e", 0.25, 0.25, 0], ["Co", "4h", 0.2416, 0, 0.5], ["Al", "2b", 0.5, 0, 0], ["Al", "4j", 0, 0.2516, 0.5]], "relaxed_in": "r²SCAN", "starting_structure": "a calculated one from the Alexandria database", "slab": {"atoms": 48, "thickness_A": 13.9, "surface_cell": {"a": 4.91, "b": 8.03, "gamma": 90.0}}}, "ground_state": {"method": "r²SCAN", "program": "dft", "energy_above_hull_meV_per_atom": 26, "magnetic_order": "ferromagnetic"}, "notes_on_the_results": {"notes": ["The cut breaks 40.6 Co–Al (2.46 to 2.84 Å), 20.3 Co–Co (2.46 to 2.84 Å) and 15.2 Al–Al (2.83 to 2.84 Å) bonds per nm², for the two new faces together.", "Another cut of this face gives 2.52 J/m², as the mean of its two sides."]}, "run_times": {"this_property": ["The learned potential PET-OMat, first guess at the structure, which DFT may not use (8 atoms): 10 s on 4 vCPUs (AMD EPYC).", "The learned potential PET-OMat, screening and relaxations of candidate slabs, 3 runs (at most 96 atoms): from 23 s (1 face) to 2.4 min (12 faces) on 16 vCPUs, summing to 3.7 min.", "r²SCAN relaxation in a fixed cell, 2 runs (24 atoms, spin-polarised, cell with vacuum, 5 steps): 2.1 min (72 k-points) and 2.5 min (64 k-points) on 16 vCPUs (Intel Xeon).", "r²SCAN single point, 3 runs (spin-polarised): from 18 s (8 atoms, 2,156 k-points) to 1.8 min (24 atoms, 121 k-points, cell with vacuum) on 16 vCPUs, summing to 3.1 min.", "r²SCAN single point, 3 runs (spin-polarised): from 52 s (8 atoms, 2,057 k-points) to 2.9 min (16 atoms, 1,078 k-points) on 4 vCPUs (Intel Xeon 6975P-C), summing to 5.0 min.", "r²SCAN single point, 2 runs (spin-polarised, cell with vacuum): 57 s (24 atoms, 140 k-points) and 2.0 min (48 atoms, 77 k-points) on 16 vCPUs.", "r²SCAN relaxation in a fixed cell (48 atoms, 40 k-points, spin-polarised, cell with vacuum, 5 steps): 6 s on one H100 GPU.", "r²SCAN relaxation in a fixed cell (24 atoms, 63 k-points, spin-polarised, cell with vacuum, 6 steps): 8.7 min on 4 vCPUs (AMD EPYC 7R43).", "Together these used 4.7 vCPU-hours and 6 s of an H100.", "These runs were for 4 cuts of its faces together."]}}